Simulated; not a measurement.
{"formula": "C5H7NO5S", "space_group": "P2_1/c", "property": "relaxed structure and formation energy", "method": {"name": "r²SCAN+rVV10", "program": "dft", "known_error": "On molecular and organic crystals with hydrogen in our tests, none with a Hubbard U, it put 14 formation energies 0.1 eV per atom below their measured enthalpies, and made volumes 5% too small, on average. Its competing phases and elements may have used any of our builds. Put on one zero, their energies agreed within 0.13 meV per atom in nine of ten, but about one magnetic run in fifty ended in another state."}, "notes": ["The hull is built from a list of measured and predicted phases of these elements, in the same method. Most of those were relaxed by a learned potential and then loosely by DFT, which in a few left the potential's cell as it was.", "The formation energy leaves out zero-point energy, which matters with so much hydrogen, and in our tests those of compounds rich in N–H bonds lay 0.06 to 0.19 eV per atom below their measured enthalpies.", "The cohesive energy is relative to free atoms, and not to free molecules.", "An organic compound can lie far above the hull and still keep, since its bonds change only over high barriers.", "The groups are judged by their atoms' distances, and leave out bonds to metals.", "A label such as C1 counts that element's sites, in the structure's order.", "The formation energy is relative to graphite, H₂ molecules, O₂ molecules, N₂ molecules and orthorhombic S₈.", "Our list of phases has no other structure of this formula, so none was compared.", "In a crystal of molecules, the gap in r²SCAN+rVV10 was typically 35 to 45% narrower than by G₀W₀ in our tests."], "structure": {"cell": {"a": 10.321, "b": 10.54, "c": 6.486, "beta": 97.06}, "sites": [["C", "4e", 0.0761, 0.2495, 0.3207], ["C", "4e", 0.0916, 0.117, 0.3233], ["C", "4e", 0.188, 0.1736, 0.8401], ["C", "4e", 0.2154, 0.0673, 0.3444], ["C", "4e", 0.3087, 0.2291, 0.86], ["H", "4e", 0.0081, 0.0543, 0.3089], ["H", "4e", 0.1116, 0.7428, 0.2056], ["H", "4e", 0.1788, 0.0715, 0.8393], ["H", "4e", 0.2343, 0.5334, 0.8508], ["H", "4e", 0.3759, 0.6463, 0.6207], ["H", "4e", 0.3981, 0.1749, 0.8728], ["H", "4e", 0.4121, 0.1033, 0.3746], ["O", "4e", 0.0388, 0.6937, 0.6994], ["O", "4e", 0.2175, 0.6368, 0.191], ["O", "4e", 0.3536, 0.5795, 0.5104], ["O", "4e", 0.413, 0.7402, 0.8082], ["O", "4e", 0.4293, 0.5424, 0.1794], ["N", "4e", 0.3204, 0.1436, 0.3619], ["S", "4e", 0.3543, 0.6327, 0.2846]], "relaxed_in": "r²SCAN+rVV10", "before_relaxation": {"source": "a measured one from the Crystallography Open Database", "space_group": "P2_1/c", "cell": {"a": 10.454, "b": 10.702, "c": 6.84, "beta": 96.5}, "sites": [["C", "4e", 0.0831, 0.2396, 0.3148], ["C", "4e", 0.0987, 0.1096, 0.318], ["C", "4e", 0.1923, 0.1843, 0.8312], ["C", "4e", 0.2205, 0.0614, 0.3364], ["C", "4e", 0.3112, 0.2385, 0.8484], ["H", "4e", 0.0283, 0.0548, 0.302], ["H", "4e", 0.088, 0.7385, 0.207], ["H", "4e", 0.1824, 0.0967, 0.83], ["H", "4e", 0.235, 0.5257, 0.838], ["H", "4e", 0.366, 0.643, 0.578], ["H", "4e", 0.3881, 0.191, 0.856], ["H", "4e", 0.3975, 0.105, 0.366], ["O", "4e", 0.0311, 0.7047, 0.7023], ["O", "4e", 0.2123, 0.6268, 0.2014], ["O", "4e", 0.3562, 0.5848, 0.4944], ["O", "4e", 0.3958, 0.7395, 0.7886], ["O", "4e", 0.4226, 0.5473, 0.1804], ["N", "4e", 0.3234, 0.1368, 0.3509], ["S", "4e", 0.3465, 0.6334, 0.2795]]}}, "values": {"formation_energy_eV_per_atom": -0.629, "energy_above_hull_meV_per_atom": 156, "cohesive_energy_eV_per_atom": 4.68, "band_gap_eV": 4.21, "gap_is_direct": false, "least_direct_gap_eV": 4.22, "density_g_per_cm3": 1.83, "volume_Å3_per_atom": 9.21, "magnetic_order": "none", "covalent_groups_of_non_metals_per_formula_unit": {"C5H6NO": 1, "HSO4": 1}, "dimensions_of_bonding": 0, "is_polar": false, "nearest_neighbours_Å": {"H–O": 1.0, "H–N": 1.03, "C–H": 1.08, "C–O": 1.32, "O–S": 1.45}, "neighbours": {"C1": "1 O at 1.32 Å and 2 C at 1.40 and 1.41 Å", "C2 and C3": "1 H at 1.08 Å and 2 C at 1.37 to 1.41 Å (C–C–C 119°)", "C4 and C5": "1 H at 1.08 Å, 1 N at 1.34 to 1.35 Å and 1 C at 1.37 Å (N–C–C 120 to 121°)", "H1, H3, H4 and H6": "1 C at 1.08 Å", "H2 and H5": "1 O at 1.00 to 1.01 Å, facing 1 O at 1.57 to 1.58 Å (O–H···O 173 to 175°)", "H7": "1 N at 1.03 Å, facing 1 O at 1.83 Å (N–H···O 164°)", "O1": "1 H at 1.00 Å and 1 C at 1.32 Å", "O2, O4 and O5": "1 S at 1.45 to 1.47 Å", "O3": "1 H at 1.01 Å and 1 S at 1.57 Å", "N": "1 H at 1.03 Å and 2 C at 1.34 and 1.35 Å (C–N–C 122°)", "S": "4 O (1 at 1.45, 2 at 1.47 and 1 at 1.57 Å)"}, "lowest_mixture_of_other_formulas": [{"formula": "NH4HCO3", "space_group": "Pccn", "share_of_atoms": 0.526, "formation_energy_eV_per_atom": -0.965, "structure_is_from": "the Materials Project"}, {"formula": "C", "share_of_atoms": 0.184}, {"formula": "H2O", "space_group": "R-3", "share_of_atoms": 0.158, "formation_energy_eV_per_atom": -1.067, "structure_is_from": "the Materials Project"}, {"formula": "CO2", "space_group": "Pa-3", "share_of_atoms": 0.079, "formation_energy_eV_per_atom": -1.384, "structure_is_from": "the Materials Project"}, {"formula": "S", "share_of_atoms": 0.053}], "energy_above_that_mixture_meV_per_atom": 156}, "measured": ["The calculation began from the structure of COD 2224519 (doi:10.1107/S1600536809048533).", "Measured: volume 10.17 Å³/atom (100 K, diffraction).", "Measured: volume 10.00 Å³/atom (293 K, diffraction)."], "notes_on_the_results": {"notes": ["DFT reaches this structure both by itself and after a learned potential has taken the relaxation's first steps. No distortion of lower symmetry was looked for, except any that an order of spins or orbitals brings, so the crystal may be unstable against one.", "Its volume ends 8% smaller than in the measured structure from which it began. The calculation leaves out thermal and zero-point expansion.", "The strongest bonds, judged by their lengths, form separate C₅H₆ON and HSO₄ groups, and the shortest contact between those is H–O at 1.57 Å. Between atoms other than H it is O–O at 2.57 Å.", "The relaxed crystal is itself among the listed phases, and the Materials Project or the COD lists a sample in its space group.", "No moments survive from a start with parallel spins.", "The band gap is indirect, from the zone-boundary point k = (0.5, 0, 0) to Γ. The least direct gap lies at the zone-boundary point k = (0.5, 0, 0). Here k is in the reciprocal axes of the conventional cell."]}, "run_times": {"relaxation_and_ground_state": ["The learned potential PET-MAD, first guess at the structure, which DFT may not use (76 atoms): 29 s on 4 vCPUs (Intel Xeon).", "r²SCAN+rVV10 single point, 2 runs (76 atoms, 16 k-points, spin-polarised): 26 s each on 16 vCPUs (Intel Xeon).", "r²SCAN+rVV10 relaxation, 5 runs (76 atoms): from 13 s (60 k-points, 2 steps) to 70 s (16 k-points, 13 steps) on 16 vCPUs, summing to 2.6 min.", "r²SCAN+rVV10 single point with band energies, 2 runs (76 atoms, 16 k-points): 17 s (bands at 57 k-points) and 20 s (bands at 11 k-points) on 16 vCPUs.", "Together these used 68 vCPU-minutes."]}}